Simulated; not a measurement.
{"formula": "ZrSe3", "space_group": "P2_1/m", "property": "relaxed structure and ground state", "method": {"name": "OFR2", "program": "VASP 6.6.1", "in_general": "The crystal is relaxed with density functional theory in VASP, a plane-wave PAW code, using OFR2, a meta-GGA functional that takes the density's Laplacian in place of the orbitals' kinetic energy, with spin. DFT starts from a learned potential's guess (PET-MAD or PET-OMat) where that lies near the starting structure, and from the starting structure too where the guess goes far. A few collinear magnetic orders are tried wherever a moment survives, and the relaxation keeps the starting symmetry unless such an order lowers it. All this is at 0 K, for perfectly ordered crystals, without zero-point energy, spin–orbit coupling, a Hubbard U or long-range dispersion forces. VASP gives the energies, forces and stresses, and our own optimiser moves the atoms and the cell, with the stress corrected for the finite cutoff. In our tests 14 of 17 magnets with up to four atoms gave a result, for 4 to 38 core-hours each, and most larger ones hadn't after three hours on 16 CPUs. Its stress missed its energy's slope by enough to move the volumes of elemental H, Mn and Fe by 4 to 5%, and its forces on Zr were noisy by up to 0.08 eV/Å. Two elements that it doesn't take here converged in it to energies that seem too low by over 0.1 eV per atom, and a compound could do the same.", "caveats": ["In our tests this functional took one or more elements, which it isn't run on, to energies that seem too low by over 0.1 eV per atom. A compound could do the same."]}, "structure": {"cell": {"a": 5.404, "b": 3.747, "c": 9.586, "beta": 95.67}, "sites": [["Zr", "2e", 0.226, 0.25, 0.3465], ["Se", "2e", 0.0255, 0.25, 0.8215], ["Se", "2e", 0.5901, 0.25, 0.8262], ["Se", "2e", 0.741, 0.25, 0.446]], "relaxed_in": "OFR2", "starting_structure": "a measured one from the Crystallography Open Database", "before_relaxation": {"space_group": "P2_1/m", "cell": {"a": 5.41, "b": 3.77, "c": 9.45, "beta": 97.5}, "sites": [["Zr", "2e", 0.215, 0.25, 0.343], ["Se", "2e", 0.045, 0.25, 0.825], ["Se", "2e", 0.612, 0.25, 0.831], ["Se", "2e", 0.736, 0.25, 0.447]]}}, "values": {"volume_Å3_per_atom": 24.14, "density_g_per_cm3": 5.64, "formation_energy_eV_per_atom": -1.169, "band_gap_eV": 0.43, "least_direct_gap_eV": 0.74, "magnetic_order": "none"}, "measured": ["Measured at an unlisted temperature: a = 5.410 Å, b = 3.770 Å, c = 9.450 Å and β = 97.50° (Naturwissenschaften 45, 416, 1958; COD 1538873). The relaxed volume is 1.1% larger. In the measured cell, the relaxed fractional coordinates put every atom within 0.13 Å of its measured place."], "notes_on_the_results": {"notes": ["Relaxed ZrSe₃: space group P2_1/m, 8 atoms in the primitive cell, 24.14 Å³ per atom, 5.64 g/cm³", "Neighbours: Zr has 8 Se at 2.73 to 2.88 Å. Se1 has 1 Se at 2.36 Å and 2 Zr at 2.74 Å. Se2 has 1 Se at 2.36 Å and 2 Zr at 2.75 Å. Se3 has 4 Zr (2 at 2.73, 1 at 2.85 and 1 at 2.88 Å). The shortest Zr–Zr distance is 3.75 Å.", "The strongest bonds, judged by their lengths, form layers, and the shortest contact between those is Se–Se at 3.94 Å.", "Formation energy: −1.169 eV per atom, from hcp Zr (space group P6_3/mmc) and trigonal Se (space group P3_121).", "Magnetism: no moments survive from a start with parallel spins.", "Band gap (OFR2): 0.43 eV, indirect, from a point near k = (0.11, 0, −0.01) to the zone-boundary point k = (0.5, 0, −0.5). The least direct gap is 0.74 eV, at the zone-boundary point k = (0.5, 0, 0). Here k is in the reciprocal axes of the conventional cell."]}, "run_times": {"this_calculation": ["VASP, OFR2 single point (8 atoms, 24 k-points, spin-polarised, light settings): 34 min on 4 vCPUs (AMD EPYC).", "VASP, OFR2 single point (8 atoms, 128 k-points): 12 min on 16 vCPUs (AMD EPYC).", "The learned potential PET-OMat, finite-difference Hessian to precondition DFT's relaxation, 3 runs (8 atoms): 11 to 13 s each on 4 vCPUs (AMD EPYC), summing to 36 s.", "VASP, OFR2 relaxation, unconverged (8 atoms, 48 k-points, 26 steps): 38 min on 16 vCPUs (AMD EPYC).", "VASP, OFR2 relaxation, 2 runs (8 atoms): 17 min (48 k-points, 11 steps) and 31 min (120 k-points, 17 steps) on 16 vCPUs (AMD EPYC).", "VASP, OFR2 single point with band energies (8 atoms, 120 k-points, bands at 305 k-points): 10 min on 16 vCPUs (AMD EPYC).", "Together these used 31 vCPU-hours."]}}